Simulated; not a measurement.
{"fragment": "Rh(MeCp)(chd)", "formula": "RhC12H15", "covered_by": "NH*, 14 in the cell, or 7.9 a nm²", "abbreviations": {"MeCp": "methylcyclopentadienyl, C6H7", "chd": "1,3-cyclohexadiene, C6H8"}, "face": "Rh(211)", "about": "Part of a network of reactions for the thermal atomic layer deposition of Rh on itself. The slab was cut from the crystal at rev-vdW-DF2's lattice (a = 3.811 Å), and is 8.4 Å thick, with its lowest 50% of atoms held. It has (111) terraces three atoms wide, between (100) steps. In rev-vdW-DF2's tests of this slab with Cl, CO and an adatom, a finer k-mesh than the energies' moved an energy of adsorption by up to 0.02 eV (1.3%), a wider cell (where the site was the same) by 0.006 eV (0.4%), and more held layers by 0.03 eV (1.7%), where the percentages are of those energies' mean size. The clean slab has no moment in rev-vdW-DF2, but r²SCAN+rVV10 has a magnetic state that is 2 meV an atom lower, which isn't used.", "method": "Plane-wave PAW DFT in our DFT code. rev-vdW-DF2 made the structures and vibrations, from starts that learned potentials proposed, and r²SCAN+rVV10, optB88-vdW and RPBE are single points on those structures. optB88-vdW is close kin to rev-vdW-DF2, so their agreement shows little. RPBE has no dispersion, so it binds large fragments too weakly, to the slab and to each other. A star marks what is adsorbed. Energies are electronic, with no zero-point energy unless they say so. PET-MAD ran with D3 dispersion. The slab is Rh120, with its lowest 60 atoms held, in a cell of 1.78 nm² by 27.5 Å, with a dipole correction. Its k-mesh is 2×2 shifted for structures and 2×2 shifted for energies, which are extrapolated from a Gaussian smearing of 0.2 eV. Each energy had a search for lower electronic states. rev-vdW-DF2's also tested for a magnet, and the other methods have spin only where it found one. In a bond or a structure the slab's atoms are marked (s) and the layer's (l), and z is from the slab's highest atom under the layer alone. Atoms count as bonded within 1.22 times the sum of their covalent radii plus 0.1 Å, and hollows of different stacking aren't told apart. Wavenumbers are with the slab held still, so by the reduced mass the stretch of a bond to one of its atoms is too low, by up to about half where that atom is much the lighter. The layer is held still too, so the stretch of a heavy atom's bond to one of its light atoms can be several times too low. The layer's copies are spectators, and whatever the equation names is added to them. Every structure has that same count, which stay whole on the slab but are arranged anew, and its energy is taken against the layer alone, as its own search arranged it, which needn't be the lowest way. What is added can squeeze the spectators into the rest of a small cell, which can cost more than on a wide face at this coverage. Only a metal atom that is added, bare or in a complex, may bond to spectators, and not if one of its ligands is their like. Any other bond to one counts as another species, and so as another step. Whether such a layer would form, or last at a process's temperature, isn't tested here.", "the_layer_alone_in_rev-vdW-DF2": {"copies_by_their_bonds": {"N to 3 Rh": 10, "N to 4 Rh": 4}}, "known_errors": ["Against 9 binding energies of H, O and small molecules on Ru, Rh and Ir, derived from measurements, the mean absolute error was 0.33 eV (29% of the mean size) in rev-vdW-DF2, 0.49 (43%) in r²SCAN+rVV10, 0.33 (29%) in optB88-vdW and 0.29 (25%) in RPBE. In rev-vdW-DF2, all of them were too strong. RPBE's error is mostly that of NH₃ and two alkanes, which it binds too weakly or not at all. In rev-vdW-DF2, 7 differences between them of over 0.2 eV (0.61 on average) were 25% off, and 100% had the right sign. So rev-vdW-DF2 missed our pass mark (0.2 eV and 25%, with differences under 50% off and 85% right in sign). Trends between faces are barely tested. No measured case had a halogen, a precursor or a large ligand, or was on Mo or a compound.", "In all 26 whole reactions that were checked against tabulated enthalpies (of metal halides, carbonyls and RuO₄), all four methods put the way from the gaseous precursor to the film too far uphill, by a mean 1.6 to 1.9 eV a molecule (47% to 57% of the mean size). Their spread doesn't show this error, and how it's shared among the steps is unknown.", "That check is of clean faces. Among spectators only two values were checked, water's binding among O on Ru and CO's barrier to burning among O on Rh (with 0.44 of a layer, against the measured 0.5), and the mean absolute error was 0.18 eV (20% of the mean size) in rev-vdW-DF2, 0.33 (37%) in r²SCAN+rVV10, 0.18 (21%) in optB88-vdW and 0.27 (30%) in RPBE. These are too few for a pass.", "A lower arrangement may exist. A fragment that is no step's reactant has seldom had such a start.", "Of 161 random states and tops on covered faces, a search twice as long from another seed found one lower by over 0.1 eV for 29 (18%), by 1.12 eV at most, and only a higher one for 25. It found one for 1 of the 2 that had none.", "In 14 random cases with no spin in the narrower cells, VASP's r²SCAN+rVV10 gave the saddles' heights over their two ends within 0.008 eV of this program's on average (1.0% of their mean size), and 0.04 eV at worst."], "search": "The learned potential PET-MAD relaxed 56 starts, and then 96 changes to the lowest. The starts brought the free molecule down onto the layer or into a hole in it, or took its poses from the clean face, so a lower form may lie behind a barrier. One more had DFT's state on the clean face, held while the spectators settled. Some were set aside, as two spectators came within bonding distance (5 starts). Another learned potential relaxed the lowest again. DFT relaxed 5 of the proposed structures.", "reaction": "Rh(MeCp)(chd)(g) → Rh(MeCp)(chd)*", "its_energy_eV": {"covered": {"rev-vdW-DF2": -1.0, "r²SCAN+rVV10": -1.25, "optB88-vdW": -1.22, "RPBE": 0.38, "range": "1.63 eV, 169% of their mean size (0.25 eV without RPBE)", "signs": "differ, but only by RPBE's"}, "clean": {"rev-vdW-DF2": -3.31, "r²SCAN+rVV10": -3.96, "optB88-vdW": -3.23, "RPBE": 0.03}}, "rise_from_the_clean_face_eV": {"rev-vdW-DF2": 2.31, "r²SCAN+rVV10": 2.71, "optB88-vdW": 2.01, "RPBE": 0.35, "range": "2.36 eV, 128% of their mean size (0.70 eV without RPBE)", "signs": "agree"}, "entrance": {"about": "A rough estimate of what it costs to get through the layer. PET-MAD pressed the molecule through the layer onto the slab and lifted it off in several ways, and DFT relaxed only the highest point of the lowest one or two, with the height of its centre held and springs that keep its bonds from stretching far, which can raise it. A point whose layer then moved by over 0.8 Å is passed over, so the easiest way in may be lower. It lay 2.8 Å from the slab. That is no saddle, it includes any rearranging of the layer, and the factor has no entropy. The layer moved by up to 0.3 Å in that relaxation, so a point further in may lie higher.", "above_the_free_molecule_eV": {"rev-vdW-DF2": 0.16, "r²SCAN+rVV10": -0.07, "optB88-vdW": -0.12, "RPBE": 1.75, "range": "1.87 eV, 356% of their mean size (0.28 eV without RPBE)", "signs": "differ"}, "°C": [200, 300, 400], "log10_Boltzmann_factor": {"rev-vdW-DF2": [-1.7, -1.4, -1.2], "r²SCAN+rVV10": [0.0, 0.0, 0.0], "optB88-vdW": [0.0, 0.0, 0.0], "RPBE": [-18.6, -15.4, -13.1], "range": [18.6, 15.4, 13.1], "range_without_RPBE": [1.7, 1.4, 1.2]}}, "in_rev-vdW-DF2": {"bonded": "it lies clear of the slab", "bonded_on_the_clean_face": "Rh to 5 Rh; C to 1 Rh (×5)", "bonds_to_the_slab_Å": "none, and the nearest contact is 2.91 Å", "own_bonds_Å": {"Rh1–C6": 2.24, "C2–C6": 1.5, "Rh1–C7": 2.3, "C6–C7": 1.43, "Rh1–C9": 2.26, "C7–C9": 1.43, "Rh1–C11": 2.22, "C9–C11": 1.44, "Rh1–C13": 2.21, "C6–C13": 1.45, "C11–C13": 1.42, "Rh1–C15": 2.12, "Rh1–C17": 2.13, "C15–C17": 1.43, "Rh1–C19": 2.16, "C17–C19": 1.44, "C19–C21": 1.52, "C21–C24": 1.54, "Rh1–C27": 2.15, "C15–C27": 1.43, "C24–C27": 1.51}, "bader_charge_e": -0.03, "bader_charges_e": {"Rh1": 0.44, "C2": 0.04, "C6": -0.08, "C7": -0.11, "C9": -0.12, "C11": -0.1, "C13": -0.11, "C15": -0.11, "C17": -0.13, "C19": -0.09, "C21": 0.06, "C24": 0.06, "C27": -0.08}, "work_function_eV": {"the_layer_alone": 3.48, "with_it": 3.42}, "wavenumbers_cm-1": "27 32 36 47 48 58 75 97 120 126 167 206 260 296 314 342 363 381 396 450 517 551 577 603 616 626 785 786 805 819 823 834 849 857 873 897 903 905 926 964 978 997 1008 1015 1017 1024 1036 1058 1102 1128 1165 1213 1221 1224 1246 1300 1315 1324 1349 1366 1384 1387 1406 1414 1434 1439 1441 1449 1459 2883 2898 2918 2952 2972 2972 3000 3001 3017 3019 3048 3079 3091 3127 3143", "to_the_nearest_spectators_Å": ["H18–H(l) 2.28", "H8–H(l) 2.36", "H20–H(l) 2.43"], "structure_Å": "Rh1 0.00 0.00 3.66; C2 -1.28 -3.08 3.84; H3 -1.99 -2.74 4.61; H4 -1.03 -4.13 4.07; H5 -1.78 -3.08 2.86; C6 -0.05 -2.24 3.82; C7 0.73 -1.94 2.66; H8 0.50 -2.23 1.63; C9 1.85 -1.15 3.06; H10 2.63 -0.78 2.40; C11 1.80 -1.00 4.49; H12 2.52 -0.47 5.11; C13 0.63 -1.67 4.96; H14 0.31 -1.75 5.99; C15 -1.78 1.01 3.11; H16 -2.45 0.57 2.36; C17 -0.65 1.79 2.71; H18 -0.44 1.97 1.65; C19 0.23 2.15 3.79; H20 1.21 2.56 3.52; C21 -0.34 2.66 5.10; H22 0.45 2.62 5.87; H23 -0.62 3.72 4.99; C24 -1.55 1.81 5.53; H25 -1.36 1.34 6.51; H26 -2.45 2.44 5.66; C27 -1.83 0.73 4.51; H28 -2.54 -0.04 4.83; H(l) -1.65 3.65 0.69; H(l) -0.06 -4.32 0.69; H(l) 0.98 4.16 1.71"}, "notes": ["Rh(MeCp)(chd)* is bound differently on the clean face (Rh to 5 Rh; C to 1 Rh (×5)), so the two faces' values are of unlike states."], "doubts": ["Some of these results are doubtful; see the notes after them."], "notes_on_the_results": {"doubts": ["Rh(MeCp)(chd)* on the clean face has a ring that lies on the slab, and holds its Rh by only one carbon, so it's well on the way to splitting."]}, "run_times": ["a search for a fragment's layers with the learned potential PET-MAD (200 atoms): 6,459 s on 16 vCPUs (Intel Xeon).", "anneals by molecular dynamics, and relaxations with a learned potential, and not DFT (148 atoms): 104 s on one shared H100.", "relaxations with a learned potential, and not DFT, 2 runs (148 to 176 atoms): 1 to 2 s each on one shared H100.", "rev-vdW-DF2 relaxation of a slab in our DFT code, 9 runs (148 to 176 atoms): 178 to 3,705 s each on 16 vCPUs (AMD EPYC, Intel Xeon, Intel Xeon 6975P-C).", "rev-vdW-DF2 single point on a slab in our DFT code, with a search for lower electronic states, 5 runs (148 to 176 atoms): 104 to 732 s each on 16 vCPUs (AMD EPYC).", "a search for a fragment's poses with the learned potential PET-MAD (148 atoms): 2,821 s on 16 vCPUs (AMD EPYC).", "a search for a fragment's poses among spectators with the learned potential PET-MAD (176 atoms): 2,763 s on 16 vCPUs (AMD EPYC).", "a search for spectators' places around a held fragment with the learned potential PET-MAD (176 atoms): 264 s on 16 vCPUs (Intel Xeon).", "r²SCAN+rVV10 single point on a slab in our DFT code, with a search for lower electronic states, 3 runs (148 to 176 atoms): 378 to 546 s each on 16 vCPUs (Intel Xeon).", "optB88-vdW single point on a slab in our DFT code, with a search for lower electronic states, 3 runs (148 to 176 atoms): 120 to 197 s each on 16 vCPUs (AMD EPYC, Intel Xeon).", "RPBE single point on a slab in our DFT code, with a search for lower electronic states, 3 runs (148 to 176 atoms): 89 to 331 s each on 16 vCPUs (AMD EPYC, Intel Xeon).", "rev-vdW-DF2 force constants of an adsorbate by finite differences in our DFT code, 5 runs (176 atoms): 2,673 to 5,725 s each on 16 vCPUs (Intel Xeon).", "rev-vdW-DF2 relaxation with a molecule's height held in our DFT code, with the learned potential PET-MAD choosing the steps, 2 runs (176 atoms): 547 to 1,462 s each on 16 vCPUs (AMD EPYC, Intel Xeon)."]}